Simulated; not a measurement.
{"material": "Si/Si₀.₇₈₁₂₅Ge₀.₂₁₈₇₅ on Si₀.₇₁₈₇₅Ge₀.₂₈₁₂₅(001)", "family": "junctions of silicon, germanium and tin", "design": {"substrate": "Si0.71875Ge0.28125", "face": "001", "first": "Si", "second": "Si0.78125Ge0.21875"}, "junction": "Si/Si₀.₇₈₁₂₅Ge₀.₂₁₈₇₅ on Si₀.₇₁₈₇₅Ge₀.₂₈₁₂₅(001)", "substrate": "Si0.71875Ge0.28125", "face": "001", "method": "VASP. Each layer is strained to the substrate's lattice and relaxed in r²SCAN+rVV10. Its band edges are HSE06's, plus the shift that spin–orbit coupling gives the valence edge in r²SCAN. A superlattice of the two, relaxed in r²SCAN, lines them up. An alloy's conduction edge is the centre of its lowest unfolded valley. Its valence edge comes from the centre of its cell's three top levels, split again by the standard three-band formula, with its parents' calculated splitting under this strain and the cell's own strength of spin–orbit coupling.", "check_against_measurements": {"summary": "Against 19 measured junctions on (001), the barrier for holes missed by 0.10 eV on average, which passed narrowly. Most were measured by only one laboratory each, 17 have pure silicon as one side, and only three differ in tin, by up to 10%. The four barriers for electrons all join silicon to alloys with at most 35% germanium, so those in germanium-rich or tin alloys are unchecked, as are junctions of germanium with its tin alloys, the (110) face and the gaps.", "properties": {"barrier for holes": {"bar": "met", "least_change_taken_as_resolved": "0.2 eV"}, "barrier for electrons": {"bar": "missed, with only four measured junctions against the six needed, though those were 0.05 eV off on average", "least_change_taken_as_resolved": "0.2 eV"}}}, "limits": "The atoms are at rest and the interfaces abrupt. Each layer is taken as coherent and uniform, whether or not it could be grown so. This method's gaps are mostly too small, by up to about 0.3 eV in cubic III–V compounds, 0.5 in cubic II–VI ones and 0.9 in ZnO, so it can close a narrow gap that is really open. Against the centre of the top levels in cells of 256 atoms, in r²SCAN without spin–orbit coupling, an alloy's valence edge was mostly within 0.04 eV, but up to 0.12 too low in alloys of very unlike anions, whose highest, partly localised level lay up to 0.18 above it. The small cell also mixes the valleys, so the conduction edge can lie 0.3 eV above the cell's lowest level, and is then uncertain by about 0.1.", "definition": "A barrier is the step in energy that a carrier meets in passing from the first layer into the second, as the mean of the superlattice's two interfaces. For electrons it is the second layer's conduction edge less the first's, and for holes the first layer's valence edge less the second's.", "barriers_eV": {"HSE06": {"electrons": 0.18, "holes": -0.091}, "HSE06 with spin–orbit coupling": {"electrons": 0.18, "holes": -0.114}}, "alignment_as_calculated": "of type II, with electrons in the first layer and holes in the second, whose edges lie 0.83 eV apart, though its smaller barrier is near enough to zero for the method's error to change the type", "first_layer": {"material": "Si", "cell": "four atoms", "unstrained_a_by_Vegards_law_A": 5.432, "mean_strain_in_plane_percent": 1.12, "strain_along_growth_axis_percent": -0.87, "mean_tensile_stress_in_plane_GPa": 2.0, "mean_bond_lengths_A": {"Si–Si": 2.363}, "band_gap_eV": {"HSE06": 0.943, "HSE06 with spin–orbit coupling": 0.94}, "HSE06_valleys_above_conduction_edge_eV": {"Δ": [0.18, 0.18, -0.0], "X": [0.33, 0.33, 0.17], "L": [1.13, 1.13, 1.13, 1.13], "Γ": [2.22]}, "r2SCAN_splitting_of_top_two_valence_bands_eV": 0.133, "structure_before_relaxing": {"cell_A": [[3.884, 0.0, 0.0], [0.0, 3.884, 0.0], [0.0, 0.0, 5.375]], "symbols": ["Si", "Si", "Si", "Si"], "positions_A": [[0.0, 0.0, 0.672], [1.942, 0.0, 2.016], [1.942, 1.942, 3.36], [0.0, 1.942, 4.703]]}, "structure_after_relaxing": {"cell_A": [[3.884, 0.0, 0.0], [0.0, 3.884, 0.0], [0.0, 0.0, 5.385]], "symbols": ["Si", "Si", "Si", "Si"], "positions_A": [[-0.0, 0.0, 0.673], [1.942, -0.0, 2.019], [1.942, 1.942, 3.366], [0.0, 1.942, 4.712]]}}, "second_layer": {"material": "Si0.78125Ge0.21875", "cell": "one special quasirandom structure of 32 atoms", "unstrained_a_by_Vegards_law_A": 5.48, "mean_strain_in_plane_percent": 0.24, "strain_along_growth_axis_percent": -0.38, "mean_tensile_stress_in_plane_GPa": 0.6, "mean_bond_lengths_A": {"Ge–Ge": 2.434, "Si–Ge": 2.392, "Si–Si": 2.359}, "band_gap_eV": {"HSE06": 1.032, "HSE06 with spin–orbit coupling": 1.005}, "HSE06_valleys_above_conduction_edge_eV": {"Δ": [0.06, 0.07, 0.0], "X": [0.17, 0.17, 0.09], "L": [0.82, 0.83, 0.82, 0.83], "Γ": [2.1]}, "splitting_of_top_two_valence_bands_from_its_parents_under_this_strain_eV": 0.022, "small_cells_own_highest_level_above_the_valence_edge_eV": 0.002, "structure_before_relaxing": {"cell_A": [[7.768, 0.0, 0.0], [0.0, 7.768, 0.0], [0.0, 0.0, 10.936]], "symbols": ["Si", "Si", "Si", "Si", "Si", "Si", "Si", "Si", "Si", "Si", "Ge", "Si", "Si", "Si", "Ge", "Si", "Si", "Si", "Si", "Si", "Si", "Si", "Si", "Ge", "Ge", "Si", "Si", "Si", "Ge", "Ge", "Ge", "Si"], "positions_A": [[0.0, 0.0, 0.683], [1.942, 0.0, 2.05], [1.942, 1.942, 3.417], [0.0, 1.942, 4.784], [0.0, 0.0, 6.151], [1.942, 0.0, 7.518], [1.942, 1.942, 8.885], [0.0, 1.942, 10.252], [0.0, 3.884, 0.683], [1.942, 3.884, 2.05], [1.942, 5.826, 3.417], [0.0, 5.826, 4.784], [0.0, 3.884, 6.151], [1.942, 3.884, 7.518], [1.942, 5.826, 8.885], [0.0, 5.826, 10.252], [3.884, 0.0, 0.683], [5.826, 0.0, 2.05], [5.826, 1.942, 3.417], [3.884, 1.942, 4.784], [3.884, 0.0, 6.151], [5.826, 0.0, 7.518], [5.826, 1.942, 8.885], [3.884, 1.942, 10.252], [3.884, 3.884, 0.683], [5.826, 3.884, 2.05], [5.826, 5.826, 3.417], [3.884, 5.826, 4.784], [3.884, 3.884, 6.151], [5.826, 3.884, 7.518], [5.826, 5.826, 8.885], [3.884, 5.826, 10.252]]}, "structure_after_relaxing": {"cell_A": [[7.768, 0.0, 0.0], [0.0, 7.768, 0.0], [0.0, 0.0, 10.918]], "symbols": ["Si", "Si", "Si", "Si", "Si", "Si", "Si", "Si", "Si", "Si", "Ge", "Si", "Si", "Si", "Ge", "Si", "Si", "Si", "Si", "Si", "Si", "Si", "Si", "Ge", "Ge", "Si", "Si", "Si", "Ge", "Ge", "Ge", "Si"], "positions_A": [[0.001, 0.009, 0.693], [1.935, 0.023, 2.033], [1.936, 1.931, 3.406], [0.003, 1.935, 4.766], [-0.003, 0.007, 6.131], [1.934, 0.02, 7.476], [1.91, 1.935, 8.848], [-0.0, 1.933, 10.24], [-0.004, 3.874, 0.689], [1.915, 3.86, 2.057], [1.932, 5.836, 3.412], [-0.02, 5.834, 4.797], [0.021, 3.879, 6.112], [1.914, 3.864, 7.501], [1.934, 5.834, 8.872], [0.004, 5.833, 10.287], [3.883, -0.013, 0.712], [5.834, -0.0, 2.053], [5.833, 1.935, 3.411], [3.882, 1.915, 4.741], [3.887, 0.012, 6.135], [5.834, 0.025, 7.481], [5.858, 1.911, 8.871], [3.883, 1.912, 10.212], [3.888, 3.897, 0.708], [5.854, 3.883, 2.078], [5.837, 5.832, 3.419], [3.905, 5.854, 4.772], [3.863, 3.874, 6.116], [5.855, 3.861, 7.509], [5.833, 5.861, 8.896], [3.879, 5.853, 10.262]]}}, "superlattice_before_relaxing": {"cell_A": [[7.768, 0.0, 0.0], [0.0, 7.768, 0.0], [0.0, 0.0, 32.532]], "symbols": ["Si", "Si", "Si", "Si", "Si", "Si", "Si", "Si", "Si", "Si", "Si", "Si", "Si", "Si", "Si", "Si", "Si", "Si", "Si", "Si", "Si", "Si", "Si", "Si", "Si", "Si", "Si", "Si", "Si", "Si", "Si", "Si", "Si", "Si", "Si", "Si", "Si", "Si", "Si", "Si", "Si", "Si", "Si", "Si", "Si", "Si", "Si", "Si", "Si", "Si", "Si", "Si", "Si", "Si", "Si", "Si", "Si", "Si", "Ge", "Si", "Si", "Si", "Ge", "Si", "Si", "Si", "Si", "Si", "Si", "Si", "Si", "Ge", "Ge", "Si", "Si", "Si", "Ge", "Ge", "Ge", "Si", "Si", "Si", "Si", "Si", "Si", "Si", "Ge", "Si", "Si", "Si", "Si", "Si", "Ge", "Si", "Si", "Si"], "positions_A": [[0.0, 0.0, 0.673], [1.942, 0.0, 2.019], [1.942, 1.942, 3.366], [0.0, 1.942, 4.712], [0.0, 0.0, 6.058], [1.942, 0.0, 7.404], [1.942, 1.942, 8.75], [0.0, 1.942, 10.096], [0.0, 0.0, 11.443], [1.942, 0.0, 12.789], [1.942, 1.942, 14.135], [0.0, 1.942, 15.481], [0.0, 3.884, 0.673], [1.942, 3.884, 2.019], [1.942, 5.826, 3.366], [0.0, 5.826, 4.712], [0.0, 3.884, 6.058], [1.942, 3.884, 7.404], [1.942, 5.826, 8.75], [0.0, 5.826, 10.096], [0.0, 3.884, 11.443], [1.942, 3.884, 12.789], [1.942, 5.826, 14.135], [0.0, 5.826, 15.481], [3.884, 0.0, 0.673], [5.826, 0.0, 2.019], [5.826, 1.942, 3.366], [3.884, 1.942, 4.712], [3.884, 0.0, 6.058], [5.826, 0.0, 7.404], [5.826, 1.942, 8.75], [3.884, 1.942, 10.096], [3.884, 0.0, 11.443], [5.826, 0.0, 12.789], [5.826, 1.942, 14.135], [3.884, 1.942, 15.481], [3.884, 3.884, 0.673], [5.826, 3.884, 2.019], [5.826, 5.826, 3.366], [3.884, 5.826, 4.712], [3.884, 3.884, 6.058], [5.826, 3.884, 7.404], [5.826, 5.826, 8.75], [3.884, 5.826, 10.096], [3.884, 3.884, 11.443], [5.826, 3.884, 12.789], [5.826, 5.826, 14.135], [3.884, 5.826, 15.481], [0.001, 0.009, 16.847], [1.935, 0.023, 18.187], [1.936, 1.931, 19.56], [0.003, 1.935, 20.92], [7.766, 0.007, 22.285], [1.934, 0.02, 23.63], [1.91, 1.935, 25.003], [7.768, 1.933, 26.395], [7.765, 3.874, 16.843], [1.915, 3.86, 18.212], [1.932, 5.836, 19.567], [7.749, 5.834, 20.951], [0.021, 3.879, 22.266], [1.914, 3.864, 23.655], [1.934, 5.834, 25.026], [0.004, 5.833, 26.441], [3.883, 7.755, 16.866], [5.834, 7.768, 18.207], [5.833, 1.935, 19.566], [3.882, 1.915, 20.895], [3.887, 0.012, 22.29], [5.834, 0.025, 23.636], [5.858, 1.911, 25.025], [3.883, 1.912, 26.366], [3.888, 3.897, 16.863], [5.854, 3.883, 18.232], [5.837, 5.832, 19.573], [3.905, 5.854, 20.927], [3.863, 3.874, 22.27], [5.855, 3.861, 23.663], [5.833, 5.861, 25.05], [3.879, 5.853, 26.417], [0.001, 0.009, 27.766], [1.935, 0.023, 29.105], [1.936, 1.931, 30.479], [0.003, 1.935, 31.839], [7.765, 3.874, 27.762], [1.915, 3.86, 29.13], [1.932, 5.836, 30.485], [7.749, 5.834, 31.87], [3.883, 7.755, 27.785], [5.834, 7.768, 29.126], [5.833, 1.935, 30.484], [3.882, 1.915, 31.814], [3.888, 3.897, 27.781], [5.854, 3.883, 29.151], [5.837, 5.832, 30.492], [3.905, 5.854, 31.845]]}, "superlattice_after_relaxing": {"cell_A": [[7.768, 0.0, 0.0], [0.0, 7.768, 0.0], [0.0, 0.0, 32.532]], "symbols": ["Si", "Si", "Si", "Si", "Si", "Si", "Si", "Si", "Si", "Si", "Si", "Si", "Si", "Si", "Si", "Si", "Si", "Si", "Si", "Si", "Si", "Si", "Si", "Si", "Si", "Si", "Si", "Si", "Si", "Si", "Si", "Si", "Si", "Si", "Si", "Si", "Si", "Si", "Si", "Si", "Si", "Si", "Si", "Si", "Si", "Si", "Si", "Si", "Si", "Si", "Si", "Si", "Si", "Si", "Si", "Si", "Si", "Si", "Ge", "Si", "Si", "Si", "Ge", "Si", "Si", "Si", "Si", "Si", "Si", "Si", "Si", "Ge", "Ge", "Si", "Si", "Si", "Ge", "Ge", "Ge", "Si", "Si", "Si", "Si", "Si", "Si", "Si", "Ge", "Si", "Si", "Si", "Si", "Si", "Ge", "Si", "Si", "Si"], "positions_A": [[-0.005, 0.004, 0.675], [1.945, 0.0, 2.01], [1.943, 1.943, 3.358], [0.002, 1.942, 4.709], [0.001, -0.001, 6.056], [1.942, -0.0, 7.404], [1.942, 1.942, 8.751], [0.0, 1.943, 10.098], [0.001, -0.001, 11.441], [1.939, 0.0, 12.792], [1.939, 1.94, 14.144], [-0.006, 1.944, 15.49], [-0.005, 3.879, 0.668], [1.944, 3.884, 2.006], [1.943, 5.825, 3.357], [0.0, 5.827, 4.706], [0.001, 3.885, 6.055], [1.942, 3.885, 7.403], [1.942, 5.826, 8.75], [0.0, 5.825, 10.097], [0.001, 3.885, 11.447], [1.942, 3.884, 12.797], [1.938, 5.829, 14.144], [-0.001, 5.824, 15.497], [3.889, 0.002, 0.661], [5.823, 0.005, 2.019], [5.825, 1.943, 3.368], [3.882, 1.942, 4.711], [3.883, -0.001, 6.056], [5.826, -0.0, 7.403], [5.826, 1.942, 8.751], [3.884, 1.943, 10.099], [3.883, -0.0, 11.446], [5.83, -0.001, 12.788], [5.829, 1.94, 14.133], [3.891, 1.92, 15.473], [3.889, 3.881, 0.663], [5.824, 3.878, 2.015], [5.825, 5.825, 3.359], [3.884, 5.826, 4.708], [3.883, 3.885, 6.056], [5.826, 3.884, 7.402], [5.826, 5.826, 8.751], [3.884, 5.826, 10.099], [3.883, 3.885, 11.447], [5.826, 3.886, 12.794], [5.83, 5.829, 14.142], [3.885, 5.849, 15.479], [-0.006, 0.004, 16.835], [1.937, 0.022, 18.167], [1.936, 1.928, 19.549], [0.004, 1.934, 20.914], [7.766, 0.007, 22.282], [1.934, 0.021, 23.629], [1.909, 1.934, 25.003], [7.769, 1.931, 26.398], [7.764, 3.88, 16.849], [1.918, 3.862, 18.207], [1.935, 5.84, 19.559], [7.749, 5.835, 20.945], [0.022, 3.878, 22.262], [1.913, 3.864, 23.655], [1.933, 5.834, 25.028], [0.005, 5.835, 26.448], [3.891, 7.771, 16.843], [5.832, 7.767, 18.199], [5.834, 1.934, 19.56], [3.881, 1.913, 20.889], [3.887, 0.012, 22.288], [5.835, 0.026, 23.634], [5.859, 1.909, 25.027], [3.882, 1.91, 26.369], [3.889, 3.882, 16.849], [5.851, 3.885, 18.231], [5.835, 5.835, 19.57], [3.905, 5.856, 20.925], [3.861, 3.873, 22.267], [5.856, 3.86, 23.662], [5.834, 5.863, 25.053], [3.878, 5.854, 26.421], [0.002, 0.01, 27.777], [1.937, 0.025, 29.124], [1.938, 1.939, 30.497], [-0.002, 1.937, 31.849], [7.765, 3.872, 27.764], [1.914, 3.857, 29.134], [1.933, 5.827, 30.496], [7.743, 5.83, 31.874], [3.881, 7.756, 27.793], [5.831, 7.769, 29.134], [5.83, 1.937, 30.494], [3.886, 1.941, 31.838], [3.887, 3.896, 27.785], [5.855, 3.881, 29.154], [5.835, 5.829, 30.494], [3.909, 5.826, 31.856]]}, "run_times": ["r²SCAN+rVV10 relaxation of a strained layer in VASP, 2 runs (4 to 32 atoms): 73 to 811 s each on 16 vCPUs (AMD EPYC, Intel Xeon).", "r²SCAN and HSE06 levels of a strained layer in VASP, 2 runs (4 to 32 atoms): 29 to 665 s each on 16 vCPUs (AMD EPYC, Intel Xeon).", "r²SCAN levels of a strained layer, without and with spin–orbit coupling, in VASP, 2 runs (4 to 32 atoms): 25 to 334 s each on 16 vCPUs (AMD EPYC, Intel Xeon).", "r²SCAN relaxation of the superlattice in VASP (96 atoms): 447 s on 60 vCPUs (Intel Xeon)."]}